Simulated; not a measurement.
{"formula": "MgZn2Se3", "space_group": "Cc", "property": "spontaneous polarisation and its reversal", "method": {"name": "r²SCAN, by the Berry phase along a path from a relaxed non-polar structure, at 0 K", "program": "The DFT code, with our own scripts for that structure, the path, the branch and the barrier", "known_error": "The error of these figures isn't known, since our tests against measurement counted no such run."}, "notes": ["Of six far references that were found, DFT was given only the two that a learned potential, PET-OMat, chose after relaxing each itself. No value here is the potential's.", "References were sought only in the crystal's primitive cell. An antipolar order that needs a larger cell wasn't tried, and could lie far lower, even below the crystal.", "The search can miss a real ferroelectric, as in our tests it did NaNO₂, which reverses by turning its groups.", "The remaining notes are on the crystal's structure and ground state.", "The gap in r²SCAN is typically 20 to 30% too narrow, by our tests."], "caution": "Some of these results are doubtful; see the notes after them.", "values": {"spontaneous_polarisation_μC_per_cm2": null, "switching_barrier_upper_bound_meV_per_atom": null, "polar_well_depth_upper_bound_meV_per_atom": null, "ideal_switching_field_upper_bound_MV_per_cm": null}, "structure": {"cell": {"a": 7.051, "b": 12.238, "c": 7.042, "beta": 109.34}, "sites": [["Mg", "4a", 0, 0.0856, 0], ["Zn", "4a", 0.0007, 0.2527, 0.5005], ["Zn", "4a", 0.0019, 0.4172, 0.0005], ["Se", "4a", 0.37, 0.411, 0.1162], ["Se", "4a", 0.3714, 0.2432, 0.629], ["Se", "4a", 0.3861, 0.0824, 0.1296]], "relaxed_in": "r²SCAN", "starting_structure": "a calculated one from the Alexandria database"}, "ground_state": {"method": "r²SCAN", "program": "dft", "energy_above_hull_meV_per_atom": 13, "magnetic_order": "none"}, "notes_on_the_results": {"notes": ["This run failed a check, so its figures are only in these notes, as calculated, and aren't given as values. The route that was found is so long and so high that it says little of the crystal's own polarisation.", "The polarisation came out as 68.3 μC/cm², along [−1 0 −1]. The polarisation is the change from the reference, a non-polar structure halfway to the reversed crystal, on the one branch that the Berry phase follows over 11 points of a path from there to the crystal, which are interpolated and not relaxed. It is the charge that this route carries, and one that moves other atoms, or turns whole molecules, can give another size or the opposite sign.", "Relaxed with its symmetry held, the reference has space group C2/c, and came out 98.5 meV per atom above the crystal.", "With its own axes and origin, it has a = 12.758 Å, b = 7.219 Å, c = 7.536 Å and beta = 123.77°, with Mg at 4e (0, 0.073, 0.25), Zn at 8f (0.148, 0.4146, 0.6733), Se at 4e (0, 0.4465, 0.25) and Se at 8f (0.16, 0.0822, 0.684).", "From the reference to the crystal, the crystal's sites move along the polarisation by Mg +1.02, Zn1 +1.02, Zn2 +1.01, Se1 +0.37, Se2 −0.18 and Se3 −0.19 Å, measured from the mean of the Se atoms. The largest shift in any direction is 2.30 Å, of Zn.", "Barrier to reversal: at most 451 meV per atom, at 38% of the way from the crystal to the reference. The points between the two are interpolated and not relaxed, so the hump may be far smaller or absent on a better path, and another route could be easier. Without the hump, the barrier would be the reference's own height.", "Ideal switching field: at most 196 MV/cm, from the path's steepest slope of the energy against the polarisation, with the whole crystal turning over at once. Real crystals switch at far lower fields, by moving the walls between domains, if they don't break down first.", "The path has a gap at every point that was calculated, and the reference's is 2.05 eV.", "Another reference, in space group P-1, lies 483 meV per atom above the crystal. Its unrelaxed path's barrier is 506 meV per atom. By that route the polarisation would be 59.0 μC/cm² along [−0.67 0 −1], since other atoms end in other places, and so more or less charge is carried across the crystal.", "The search found only far references, which take a large shear, or a shift of over 1.2 Å for some atom or 0.56 Å as a root mean square. A real crystal may well not switch by so long a route.", "A path with a barrier of over 300 meV per atom doesn't show that a field could reverse the crystal."]}, "run_times": {"this_property": ["The learned potential PET-OMat, screening of polarisation-switching paths (12 atoms, 6 paths): 44 s on 4 vCPUs (Intel Xeon).", "r²SCAN relaxation, 4 runs (12 atoms): from 15 s (48 k-points, 5 steps) to 45 s (48 k-points, 22 steps) on 16 vCPUs (AMD EPYC), summing to 1.8 min.", "r²SCAN single point (12 atoms, 150 k-points): 12 s on 16 vCPUs (AMD EPYC).", "r²SCAN single point (12 atoms, 5×5×5 k-mesh): 24 s on 4 vCPUs (AMD EPYC).", "r²SCAN single point with band energies, 3 runs (12 atoms): from 10 s (36 k-points, bands at 88 k-points) to 19 s (80 k-points, bands at 238 k-points) on 16 vCPUs (AMD EPYC), summing to 39 s.", "r²SCAN single point with band energies (12 atoms, 36 k-points, bands at 5 k-points): 12 s on 4 vCPUs (AMD EPYC).", "r²SCAN single point with Berry-phase polarisation, 2 runs (12 atoms, 5×5×5 k-mesh): 73 s to 1.8 min each on 4 vCPUs (AMD EPYC).", "r²SCAN single point with Berry-phase polarisation, 19 runs (12 atoms, 5×5×5 k-mesh): 51 to 78 s each on 16 vCPUs (AMD EPYC), summing to 21 min.", "Together these used 6.7 vCPU-hours."]}}